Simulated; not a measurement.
{"formula": "RbOsH2Cl8", "space_group": "P-1", "property": "refractive index and optical absorption", "method": {"name": "r²SCAN+rVV10 by independent particles, moved to HSE06's gap, without excitons, local fields, phonons or spin–orbit coupling", "program": "dft", "known_error": "We have no test on magnets, and in our tests on 54 other crystals with direct gaps over 1.2 eV, it missed the refractive index measured below the gap by 3% on average."}, "notes": ["In a magnet one shift for all transitions is crude, and those within an ion's own shell, which colour many such crystals, are missing. If p, d or f levels of Os form a band edge, spin–orbit coupling mixes them, which can brighten a weak or forbidden transition, though not one that parity forbids, and can shrink the spread between polarisations.", "Spin–orbit coupling, which is left out, may change the gap and this spectrum.", "The onsets share the error of HSE06's gap. In our one test on a magnet of a 4d or 5d metal HSE06's gap was about 2 eV wider than the measured one, and in 44 magnetic insulators of 3d metals it missed by 0.7 eV on average.", "The remaining notes are on the crystal's structure and ground state.", "Without a U, the gap in r²SCAN+rVV10 of a compound with moments on an open d shell can be several times too narrow.", "With spin–orbit coupling a gap in r²SCAN+rVV10 is usually too narrow, so it needn't be nearer the real one than the gap without.", "The magnetic orders were compared without spin–orbit coupling, which is strong on Os, and can change which is lowest.", "r²SCAN+rVV10 can choose the wrong magnetic order, or give one to a crystal that really has none."], "caution": "The crystal's structure or ground state is in some doubt; see the notes after the results.", "structure": {"cell": {"a": 6.077, "b": 7.825, "c": 6.203, "alpha": 74.03, "beta": 81.41, "gamma": 82.26}, "sites": [["Rb", "1a", 0, 0, 0], ["Os", "1g", 0, 0.5, 0.5], ["H", "2i", 0.3892, 0.2775, 0.1823], ["Cl", "2i", 0.1071, 0.76, 0.5415], ["Cl", "2i", 0.2096, 0.5476, 0.1472], ["Cl", "2i", 0.3044, 0.3418, 0.6658], ["Cl", "2i", 0.4506, 0.1071, 0.2152]], "relaxed_in": "r²SCAN+rVV10", "starting_structure": "a calculated one from the Alexandria database"}, "values": {"refractive_index_at_long_wavelengths": 2.01, "electronic_permittivity": 4.02, "refractive_index_at_589_nm": 2.25, "refractive_index_at_589_nm_by_polarisation": {"at 41° from b": 2.16, "at 35° from c": 2.23, "at 20° from a": 2.36}, "birefringence_at_long_wavelengths": 0.083, "birefringence_at_589_nm": 0.196, "abbe_number": null, "onset_of_direct_absorption_at_1_per_μm_eV": 2.32, "onset_above_band_gap_eV": 0.0, "onset_of_direct_absorption_at_10_per_μm_eV": 2.44, "direct_absorption_at_589_nm_per_μm": 0, "efficiency_of_an_ideal_solar_cell_0.5_μm_thick_by_direct_absorption_percent": 15.8}, "ground_state": {"method": "r²SCAN+rVV10", "program": "dft", "energy_above_hull_meV_per_atom": 10, "magnetic_order": "antiferromagnetic"}, "notes_on_the_results": {"notes": ["Every transition is moved up by 0.97 eV, which makes the least direct gap 2.32 eV, as in HSE06. That is also its band gap.", "The transition across r²SCAN+rVV10's least direct gap is weak: its Kane energy 2|p|²/m is 0.01 eV, as a mean over polarisations. No transition at that point up to 3.0 eV higher has a mean Kane energy of 1 eV.", "Some polarisation reaches 1 per μm at 2.32 eV, and at 2.42 eV all of them do, a spread of 0.10 eV. The first polarisation lies at 18° from c and the last at 22° from b, 89° apart.", "Up to 9 eV, the mean ε₂, smoothed by 0.1 eV, has peaks of 2.2 at 2.5 eV, 5.1 at 3.5 eV, 2.8 at 5.9 eV and 3.8 at 7.9 eV.", "The mean index doesn't rise from 656 nm to 486, where it is 2.17 and 1.85, so it has no Abbe number.", "Sunlight (AM1.5G) offers 8.7 mA/cm² above the band gap of 2.32 eV, of which a film 500 nm thick on a mirror, with no reflection at its front, absorbs 8.5. With only the radiative loss of a perfect absorber with that gap, a film's efficiency would be 15.8%.", "The remaining notes are on the crystal's structure and ground state.", "The crystal's relaxation moved far from the starting structure.", "The crystal's strongest bonds, judged by their lengths, formed layers before its relaxation, and now form a three-dimensional network."]}, "run_times": {"this_property": ["HSE06 single point with band energies (24 atoms, 18 k-points, bands at 7 k-points, spin-polarised): 92 s on 32 vCPUs (Intel Xeon).", "r²SCAN+rVV10 single point with independent-particle optics (24 atoms, 72 k-points, 196 bands, k·p interpolation between the k-points, spin-polarised): 81 s on 16 vCPUs (AMD EPYC).", "r²SCAN+rVV10 single point with independent-particle optics (24 atoms, 72 k-points, 1 k-point for the optics, 45 empty bands, spin-polarised): 77 s on 16 vCPUs (Intel Xeon).", "Together these used 91 vCPU-minutes."]}}